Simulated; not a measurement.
{"formula": "In3AlAs4", "space_group": "P-43m", "property": "a dopant's or impurity's charge states, levels and formation energy", "of": {"defect": "interstitial Cu"}, "series": ["Guests between the atoms in In3AlAs4 (P-43m)", "Cu between the atoms in different crystals"], "results": {"r²SCAN+rVV10": {"method": {"name": "r²SCAN+rVV10 supercell at one k-point, searched from several starting structures in PBEsol, corrected for its size, and set against HSE06's band edges, with the energies of the states that are stable or nearly so from a larger supercell of 96 atoms at four k-points", "program": "VASP 6.6.1 for the supercells and the alignment of the band edges, and our DFT code for the host's permittivities, gap in HSE06 and competing phases, with our own scripts for the search, the relaxations and the size correction", "known_error": "As it's run here, against 10 measured levels of interstitials (all in Si or Ge), this method was 0.08 eV off on average, or 7% of the gap (18% at worst), where guessing mid-gap is 27% off. Any that it didn't find in the gap (2) count as at its edge. That passed our mark. The tests of the method as it's run here weren't blind: the calculation, and our rules for which values count, were refined after results on those cases had been seen, though nothing was fitted to them. Formation energies were checked only for 8 interstitial 3d metals in Si, and were 0.43 eV (16%) from measured ones on average, and mostly too low.", "formation_energies": "They are VASP's, all shifted by under 0.01 eV, which is our DFT code's difference from it on single points at a charge of +1, each with its own elements. That is because VASP's PAW files here are lighter."}, "values": {"host_band_gap_in_HSE06_eV": 1.04, "stable_charges": [1, 0], "transition_levels": [{"charges": "+1/0", "rests_on": "a hydrogen-like model with r²SCAN's band mass", "above_valence_band_eV": 1.03, "below_conduction_band_eV": 0.0, "kind": "shallow donor"}], "formation_energy_with_fermi_level_at_valence_band_top_eV": {"+1": 0.45, "0": 1.48}, "formation_energy_with_fermi_level_in_mid_gap_eV": 0.97, "growth_for_these_energies": {"favours_the_defect": "most", "chemical_potentials_from_elements_at_0_K_eV": {"Cu": 0.0}, "in_equilibrium_with": ["elemental Cu"]}}, "bader_charges": {"method": "Bader's partition of r²SCAN+rVV10's density in our DFT code, on VASP's structures and spins, in units of e. They are usually much smaller than formal charges.", "by_the_cell's_charge": {"+1": {"guest": 0.26, "nearest_neighbours": [{"element": "In", "count": 4, "mean_charge": 0.85, "in_the_perfect_crystal": 0.84}, {"element": "Al", "count": 2, "mean_charge": 2.08, "in_the_perfect_crystal": 2.08}, {"element": "As", "count": 4, "mean_charge": -1.17, "in_the_perfect_crystal": -1.15}]}}}, "second_code": {"method": "Our DFT code repeated the stable states in r²SCAN+rVV10 as single points on VASP's structures and spins, with its own PAW files and its own energies of the elements. It then searched each for a lower electronic state, with the spin free and the atoms held. The structures, the band edges, any change in a larger supercell and any hydrogen-like estimate are taken from the first calculation, so those aren't checked.", "formation_energy_from_the_elements_in_mid_gap": {"VASP_eV": 0.97, "dft_eV": 0.96, "difference_as_percent": -0.2}, "search_by_charge": {"+1": "It found no state more than 0.05 eV lower."}}}, "HSE06": {"method": {"name": "HSE06 supercell at one k-point, with the atoms relaxed from where r²SCAN+rVV10 left them after a search in PBEsol, and corrected for its size, with r²SCAN+rVV10's changes of energy in a larger supercell of 96 atoms at four k-points", "program": "Our DFT code, after the semilocal runs in VASP 6.6.1, with our own scripts for the search, the relaxations and the size correction", "known_error": "As it's run here, against 9 measured levels of interstitials (all in Si or Ge), this method was 0.13 eV off on average, or 12% of the gap (28% at worst), where guessing mid-gap is 26% off. Any that it didn't find in the gap (2) count as at its edge. That missed our pass mark, since it lacked over a fifth of the levels. It gave no value for 1 more. The tests of the method as it's run here weren't blind: the calculation, and our rules for which values count, were refined after results on those cases had been seen, though nothing was fitted to them."}, "values": {"host_band_gap_eV": 1.04, "stable_charges": [1, 0], "transition_levels": [{"charges": "+1/0", "rests_on": "a hydrogen-like model with r²SCAN's band mass", "above_valence_band_eV": 1.04, "below_conduction_band_eV": 0.0, "kind": "shallow donor"}]}}, "DD-RSH-CAM": {"method": {"name": "DD-RSH-CAM supercell at one k-point, with the atoms relaxed from where r²SCAN+rVV10 left them after a search in PBEsol, and corrected for its size, with r²SCAN+rVV10's changes of energy in a larger supercell of 96 atoms at four k-points", "program": "Our DFT code, after the semilocal runs in VASP 6.6.1, with our own scripts for the search, the relaxations and the size correction", "known_error": "As it's run here, against 9 measured levels of interstitials (all in Si or Ge), this method was 0.23 eV off on average, or 20% of the gap (54% at worst), and mostly too high, where guessing mid-gap is 26% off. Any that it didn't find in the gap (2) count as at its edge. That missed our pass mark, since it lacked over a fifth of the levels. It gave no value for 1 more. The tests of the method as it's run here weren't blind: the calculation, and our rules for which values count, were refined after results on those cases had been seen, though nothing was fitted to them."}, "values": {"host_band_gap_eV": 1.15, "stable_charges": [1, 0], "transition_levels": [{"charges": "+1/0", "rests_on": "a hydrogen-like model with r²SCAN's band mass", "above_valence_band_eV": 1.15, "below_conduction_band_eV": 0.0, "kind": "shallow donor"}]}}}, "agreement": "The functionals r²SCAN+rVV10, HSE06 and DD-RSH-CAM agree that this defect can turn positive (a donor level), and that it is stable at a charge of +1 and 0. A level counts here however deep it is, and needn't dope the crystal. The one level that can be compared is (+1/0): r²SCAN+rVV10, HSE06 and DD-RSH-CAM make it shallow by the same hydrogen-like model, and differ by 1% of the gap. These results aren't independent: the hybrids start from r²SCAN+rVV10's structures and spins, or from each other's, and try no other charge, and r²SCAN+rVV10 takes HSE06's band edges.", "formation_energy_from_the_elements_in_mid_gap": {"about": "The guest comes from its element at 0 K, and any atom that it replaces returns to its own, so no compound limits their chemical potentials. The Fermi level is in the middle of HSE06's gap, and each method has its own lowest charge there. The elements have r²SCAN's structures and magnetic orders in each method, but for weak moments and moves worth under 0.05 eV, and any change that r²SCAN found in a larger supercell is added in each. Unless it's noted otherwise, the r²SCAN and rev-vdW-DF2 values are VASP's, shifted by our DFT code's difference from it on single points in r²SCAN. The HSE06 value comes from the same code and supercells as its levels, with no dispersion forces. The rev-vdW-DF2 value comes from single points in VASP on r²SCAN's structures and spins, at each charge within 0.5 eV of the lowest in r²SCAN. HSE06's and rev-vdW-DF2's formation energies haven't been checked against measurements.", "r²SCAN+rVV10": {"program": "VASP, shifted towards our DFT code", "charge": 1, "energy_eV": 0.96}, "HSE06": {"program": "our DFT code", "charge": 1, "energy_eV": 0.66, "by_charge_with_fermi_level_at_valence_band_top_eV": {"+1": 0.14}}, "rev-vdW-DF2": {"program": "VASP, shifted towards our DFT code", "charge": 1, "energy_eV": 0.94}, "agreement": {"on_the_sign": "they agree", "spread_eV": 0.3, "spread_as_percent_of_the_mean_size": 35}}, "explaining_quantities": {"about": "These are for the first supercell, and the charges that came out stable, except those whose energy is only an estimate. Each functional relaxes from the last one's structure, and stops once it's predicted to gain under 8 meV more (16 in r²SCAN, after its first step), so distances may be a few hundredths of an Å off its own minimum, or still the last one's. One k-point can split bonds that should be equal, by as much as 6% for a soft centre in a narrow gap, and so a splitting of that size doesn't show a real distortion. A guest's move off its site may be false too. Orbitals are Kohn–Sham ones at the supercell's one k-point, which misses the band edges, and count from that functional's own valence-band top with no correction for the cell's charge, so they aren't transition levels. The nearest atoms needn't all be bonded.", "host_band_edges_on_r²SCAN+rVV10's_structure_with_the_mean_potentials_aligned": {"r²SCAN+rVV10": {"valence_band_top_eV": 0.0, "conduction_band_bottom_eV": 0.74}, "HSE06": {"valence_band_top_eV": -0.17, "conduction_band_bottom_eV": 0.87}}, "host_static_permittivity_in_r²SCAN_principal_values": [13.6, 13.6, 13.6], "r²SCAN+rVV10": {"moments_and_shares": "within VASP's atomic spheres", "by_charge": {"+1": {"no_atom_moved_in_this_functional": true, "nearest_atoms_Å": {"As": [2.55, 2.56, 2.56, 2.57], "Al": [3.0, 3.02], "In": [3.03, 3.04, 3.04, 3.05]}, "largest_move_of_a_host_atom_Å": 0.06, "the_cell's_moment_μB": 0, "highest_filled_orbital": {"eV": -0.44, "percent_on_the_guest": 13}, "lowest_empty_orbital": {"eV": 1.68, "percent_on_the_guest": 16}}}}, "HSE06": {"moments_and_shares": "Hirshfeld's and Voronoi's, in our DFT code", "by_charge": {"+1": {"nearest_atoms_Å": {"As": [2.56, 2.57, 2.57, 2.57], "Al": [3.01, 3.02], "In": [3.04, 3.04, 3.05, 3.05]}, "largest_move_of_a_host_atom_Å": 0.06, "the_cell's_moment_μB": 0, "highest_filled_orbital": {"eV": -0.52, "percent_on_the_guest": 4}, "lowest_empty_orbital": {"eV": 2.08, "percent_on_the_guest": 12}}}}, "DD-RSH-CAM": {"moments_and_shares": "Hirshfeld's and Voronoi's, in our DFT code", "by_charge": {"+1": {"nearest_atoms_Å": {"As": [2.57, 2.57, 2.58, 2.58], "Al": [3.01, 3.02], "In": [3.04, 3.05, 3.05, 3.05]}, "largest_move_of_a_host_atom_Å": 0.07, "the_cell's_moment_μB": 0, "highest_filled_orbital": {"eV": -0.53, "percent_on_the_guest": 2}, "lowest_empty_orbital": {"eV": 2.2, "percent_on_the_guest": 11}}}}}, "structure": {"host": {"relaxed_in": "r²SCAN+rVV10", "relaxed_by": "our DFT code", "cell": {"a": 5.973}, "sites": [["In", "3c", 0, 0.5, 0.5], ["Al", "1a", 0, 0, 0], ["As", "4e", 0.2392, 0.2392, 0.2392]], "starting_structure": "an ordered model of a disordered alloy, made by putting other elements into a structure from the Materials Project or the Crystallography Open Database and relaxing it with the learned potential PET-OMat"}, "defect_in_r²SCAN+rVV10": {"supercell_vectors_Å": [[-5.973, -5.973, 5.973], [-5.973, 5.973, 5.973], [-5.973, 0.0, -11.945]], "the_16_nearest_atoms_from_the_guest_by_charge_Å": {"+1": [["As", 1.56, -1.42, 1.43], ["As", -1.56, -1.42, -1.44], ["As", 1.55, 1.44, -1.44], ["As", -1.57, 1.44, 1.44], ["Al", 3.0, 0.02, 0.0], ["Al", -3.02, 0.01, -0.01], ["In", -0.01, -3.03, 0.0], ["In", 0.0, 0.0, 3.04], ["In", -0.01, 3.04, 0.0], ["In", 0.0, 0.01, -3.05], ["As", 4.41, 1.44, 1.44], ["As", 4.43, -1.41, -1.42], ["As", -4.43, 1.44, -1.44], ["As", -4.44, -1.42, 1.42], ["As", 1.56, 1.45, 4.55], ["As", 1.56, 4.55, 1.44]]}}}, "notes": {"on all the methods": ["Charges from +3 to −1 were calculated, in a supercell of 48 atoms whose images lie 10.3 Å apart. There, at one mean-value k-point, away from Γ, VASP relaxed 34 defect structures with PBEsol, and then, with r²SCAN+rVV10, the best at each charge that the defect held. A relaxation stops, often at its first step in the second functional, once it is predicted to gain under 4 meV more in the first or 8 meV in the second (16 after its first step), and that gain is counted. One that runs out of steps may have up to 50 meV left. The size correction (after Kumagai and Oba) uses a static permittivity of 13.6. Of the structures in PBEsol, 12 began from random places, at a charge of +1. Where PBEsol left other forms near the best there, the lowest few were relaxed in r²SCAN+rVV10 too. Last, two in PBEsol began from the best structure of a nearby charge. That stage found no clearly lower state that is counted.", "Only its likeliest places and some random ones were calculated, so a lower one may have been missed.", "A guest that takes a host atom's site, and leaves that atom between the others, can count as this defect too, but the search often misses such forms. The values aren't compared with those of the two as separate defects, which may cost less.", "Only the nearest neighbours are listed, so longer bonds may be left out.", "Every value leaves out spin–orbit coupling, which in r²SCAN+rVV10 narrows the host's gap by 0.10 eV (14%).", "The host was relaxed with its symmetry kept. On a coarser k-mesh that both codes took, VASP's gap with the supercell's PAW files differs from our DFT code's in HSE06 by −0.013 eV (−1.3%), and in DD-RSH-CAM by −0.074 eV (−6.4%). The conduction-band bottom is set by our DFT code's gap, so depths below it from VASP's cells would change by as much against VASP's own.", "DD-RSH-CAM's share of exact exchange comes from the electronic permittivity in r²SCAN, and wasn't made self-consistent. Fitted to the screening in the random-phase approximation on r²SCAN's bands, its inverse range is 1.17 Å⁻¹.", "The search can still miss a lower structure. In 91 settled defects of a random sample, twelve further random starting structures at each charge that they held lowered the least energy at some Fermi level by over 0.1 eV in 11, in r²SCAN's first supercell. The median of those falls was 0.4 eV (17% of the gap), and the largest 1.9 eV. Counting unstable charges too, 27 of 424 states fell by over 0.1 eV. This record's values include no such further random structures.", "To scale any error here, 0.1 eV is 9.6% of this crystal's gap in HSE06. The tests and other runs of ours that the methods' notes cite mostly used earlier builds of the programs."], "on r²SCAN+rVV10": ["Aligned by the mean electrostatic potential, HSE06's valence-band top lies 0.17 eV below r²SCAN+rVV10's, and its conduction-band bottom 0.13 eV above r²SCAN+rVV10's, whose gap is 0.74 eV with the supercell's settings. Unless it is said below, a deep level stays put while those edges move, so its depth changes by that edge's shift.", "With r²SCAN+rVV10, VASP also relaxed the states that are stable or nearly so in a larger supercell, of 96 atoms whose images lie 14.6 Å apart, and corrected them likewise. That changed their energies by 0.00 eV at +1. In that cell they and the perfect crystal were last relaxed with four k-points in place of one, which by itself changed their energies by up to 0.01 eV. The results include those changes, while the structures are the first cell's. Any other charge takes the change of the nearest one that was repeated. Counting from the valence-band top, the first cell alone gave (+1/0) shallow, under 0.01 eV from the conduction-band bottom by a hydrogen-like model.", "The level (+1/0) is shallow: no deeper state of its electron was found by a search that began in PBEsol, and a hydrogen-like model with a calculated band mass of 0.076 free-electron masses binds it by under 0.01 eV.", "At a charge of +1, it has 4 As at 2.56 Å, 2 Al at 3.01 Å and 4 In at 3.04 Å.", "Where Cu has a partly filled d or f shell, its levels are less sure, since r²SCAN misplaces such a shell.", "With the Fermi level at the valence-band top, the formation energy is 3.96 eV at a charge of −1. By these runs that charge is never stable, and in a larger cell the defect may not keep it.", "The chemical potentials rest on energies at 0 K in r²SCAN+rVV10, by our DFT code, of the elements, the host and any competing phases, each relaxed within its symmetry and searched for lower magnetic states in small cells. Those phases were picked from lists of known and predicted crystals by earlier calculations and learned potentials' estimates, so one may have been missed. Unmeasured cells that seem to be only the host with a little of the guest weren't counted."], "on HSE06": ["Our DFT code then relaxed the perfect cell and three of the defect's structures in HSE06, on the same lattice but without dispersion forces. The perfect cell's atoms hardly moved. The valence-band top and the gap of 1.04 eV are HSE06's by our DFT code for the crystal's own cell, whose atoms were relaxed likewise, but on a k-mesh and with its symmetry kept. That hardly changed the gap.", "At each structure's end our DFT code searched for a lower electronic state, with the net spin free. The atoms were held in that search, so it can miss a state that is lower only once they have moved. For the states that count it found none more than 0.03 eV lower.", "With r²SCAN+rVV10, VASP also relaxed the states that are stable or nearly so in a larger supercell, of 96 atoms whose images lie 14.6 Å apart, and corrected them likewise. That changed their energies by 0.00 eV at +1. In that cell they and the perfect crystal were last relaxed with four k-points in place of one, which by itself changed their energies by up to 0.01 eV. HSE06 wasn't run in that cell, and its energies at those charges are given the same changes. Any other charge takes the change of the nearest one that was repeated.", "As the Fermi level rises through the gap, the defect's charge goes from +1 to 0. (+1/0) is shallow: no deeper state of its electron was found, and a hydrogen-like model with a calculated band mass of 0.076 free-electron masses binds it by under 0.01 eV. No negative state was found to be stable in the gap.", "Counting from the valence-band top, the study from r²SCAN+rVV10's energies, in the same gap, has (+1/0) shallow, under 0.01 eV from the conduction-band bottom by a hydrogen-like model.", "At a charge of +1, it has 4 As at 2.57 Å, 2 Al at 3.02 Å and 4 In at 3.04 Å.", "The defect's own relaxation in HSE06 gained 0.01 eV at +1, 0.01 eV at 0 and 0.01 eV at −1.", "Where Cu has a partly filled d or f shell, its levels are less sure, since its starting structures and spins come from semilocal functionals, and a hybrid too can misplace such a shell.", "A shallow level's depth isn't the hybrid's own, since the model takes the mass and permittivity that the study in r²SCAN used."], "on DD-RSH-CAM": ["Our DFT code then relaxed the perfect cell and three of the defect's structures in DD-RSH-CAM, on the same lattice but without dispersion forces. The perfect cell's atoms hardly moved. The valence-band top and the gap of 1.15 eV are DD-RSH-CAM's by our DFT code for the crystal's own cell, whose atoms were relaxed likewise, but on a k-mesh and with its symmetry kept. That hardly changed the gap. DD-RSH-CAM's share of exact exchange falls from 100% at short range to 9% at long range, which is the inverse of the crystal's electronic permittivity, and is half way between at 0.4 Å.", "At each structure's end our DFT code searched for a lower electronic state, with the net spin free. The atoms were held in that search, so it can miss a state that is lower only once they have moved. For the states that count it found none more than 0.03 eV lower.", "With r²SCAN+rVV10, VASP also relaxed the states that are stable or nearly so in a larger supercell, of 96 atoms whose images lie 14.6 Å apart, and corrected them likewise. That changed their energies by 0.00 eV at +1. In that cell they and the perfect crystal were last relaxed with four k-points in place of one, which by itself changed their energies by up to 0.01 eV. DD-RSH-CAM wasn't run in that cell, and its energies at those charges are given the same changes. Any other charge takes the change of the nearest one that was repeated.", "As the Fermi level rises through the gap, the defect's charge goes from +1 to 0. (+1/0) is shallow: no deeper state of its electron was found, and a hydrogen-like model with a calculated band mass of 0.076 free-electron masses binds it by under 0.01 eV. No negative state was found to be stable in the gap.", "Counting from the valence-band top, the study from r²SCAN+rVV10's energies, in HSE06's gap of 1.0 eV, has (+1/0) shallow, under 0.01 eV from the conduction-band bottom by a hydrogen-like model.", "At a charge of +1, it has 4 As at 2.57 Å, 2 Al at 3.02 Å and 4 In at 3.05 Å.", "The defect's own relaxation in DD-RSH-CAM gained 0.01 eV at +1, 0.01 eV at 0 and 0.02 eV at −1.", "Where Cu has a partly filled d or f shell, its levels are less sure, since its starting structures and spins come from semilocal functionals, and a hybrid too can misplace such a shell.", "A shallow level's depth isn't the hybrid's own, since the model takes the mass and permittivity that the study in r²SCAN used."]}, "run_times": ["HSE06 single point, with a search for lower states, in our DFT code (48 atoms): 199 s on 8 vCPUs (AMD EPYC).", "HSE06 relaxation, with a search for lower states, in our DFT code, 4 runs (48 to 49 atoms): 180 to 829 s each on 8 vCPUs (AMD EPYC, Intel Xeon).", "HSE06 band edges of the host in our DFT code, 2 runs (8 atoms): 14 to 26 s each on 16 vCPUs (AMD EPYC, Intel Xeon).", "HSE06 relaxation of the host's own cell in our DFT code (8 atoms): 22 s on 8 vCPUs (Intel Xeon).", "DD-RSH-CAM single point, with a search for lower states, in our DFT code (48 atoms): 219 s on 8 vCPUs (AMD EPYC).", "DD-RSH-CAM relaxation, with a search for lower states, in our DFT code, 4 runs (48 to 49 atoms): 167 to 1,110 s each on 8 vCPUs (AMD EPYC, Intel Xeon).", "DD-RSH-CAM band edges of the host in our DFT code, 2 runs (8 atoms): 13 to 25 s each on 16 vCPUs (AMD EPYC, Intel Xeon).", "DD-RSH-CAM relaxation of the host's own cell in our DFT code (8 atoms): 57 s on 8 vCPUs (Intel Xeon).", "HSE06 single point of a reference in our DFT code (1 atoms): 14 s on 8 vCPUs (AMD EPYC).", "r²SCAN+rVV10 single point, with a search for lower states, in our DFT code, 2 runs (48 to 49 atoms): 59 to 118 s each on 8 vCPUs (AMD EPYC, Intel Xeon).", "r²SCAN+rVV10 single point of a reference in our DFT code (1 atoms): 3 s on 8 vCPUs (AMD EPYC)."]}